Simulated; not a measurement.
{"formula": "ZnCoF6", "space_group": "R-3", "property": "refractive index and optical absorption", "method": {"name": "r²SCAN+U by independent particles, moved to HSE06's gap, without excitons, local fields, phonons or spin–orbit coupling", "program": "dft", "known_error": "We have no test on magnets, and in our tests on 54 other crystals with direct gaps over 1.2 eV, it missed the refractive index measured below the gap by 3% on average."}, "notes": ["In a magnet one shift for all transitions is crude, and those within an ion's own shell, which colour many such crystals, are missing.", "The onsets share the error of HSE06's gap. In our tests on 44 magnetic insulators of 3d metals, HSE06 missed the measured gap, mostly an edge of absorption, by 0.7 eV on average, and was usually too wide.", "The remaining notes are on the crystal's structure and ground state.", "In our tests on five chlorides and bromides, the gap in r²SCAN with a U was up to 1.5 eV too narrow. We have tested no fluoride, whose gap may be several eV too narrow.", "r²SCAN+U can choose the wrong magnetic order, or give one to a crystal that really has none."], "structure": {"cell": {"a": 4.887, "c": 13.047}, "sites": [["Zn", "3a", 0, 0, 0], ["Co", "3b", 0, 0, 0.5], ["F", "18f", 0.0201, 0.3097, 0.5787]], "relaxed_in": "r²SCAN+U (U = 2.3 eV on Co)", "starting_structure": "a calculated one from the Materials Project"}, "values": {"refractive_index_at_long_wavelengths": 1.84, "electronic_permittivity": 3.4, "refractive_index_at_589_nm": 1.92, "refractive_index_at_589_nm_by_polarisation": {"across c": 1.92, "along c": 1.94}, "birefringence_at_long_wavelengths": 0.021, "birefringence_at_589_nm": 0.028, "abbe_number": 13, "onset_of_direct_absorption_at_1_per_μm_eV": 3.67, "onset_above_band_gap_eV": 0.08, "onset_of_direct_absorption_at_10_per_μm_eV": 3.92, "direct_absorption_at_589_nm_per_μm": 0, "efficiency_of_an_ideal_solar_cell_0.5_μm_thick_by_direct_absorption_percent": 0.6}, "ground_state": {"method": "r²SCAN+U", "program": "dft", "energy_above_hull_meV_per_atom": 0, "magnetic_order": "antiferromagnetic"}, "notes_on_the_results": {"notes": ["Every transition is moved up by 1.58 eV, which makes the least direct gap 3.67 eV, as in HSE06. The band gap in HSE06 is 3.59 eV, and without phonons nothing is absorbed between the two.", "The transition across r²SCAN+U's least direct gap is forbidden or nearly so: its Kane energy 2|p|²/m is under 0.01 eV. No transition at that point up to 3.0 eV higher has a mean Kane energy of 1 eV.", "Some polarisation reaches 1 per μm at 3.67 eV, and at 3.77 eV all of them do, a spread of 0.10 eV. By axis, it is first reached at 3.67 eV across c and 3.77 eV along c. In between, the strongest absorption falls back to 1.6 per μm, at 3.77 eV.", "Up to 11 eV, the mean ε₂, smoothed, has 6 peaks, of which the lowest in energy and the most prominent are 4.9 at 4.4 eV, 5.3 at 5.1 eV, 4.4 at 6.2 eV and 2.0 at 8.6 eV."]}, "run_times": {"this_property": ["HSE06 single point with band energies (16 atoms, 49 k-points, bands at 3 k-points, spin-polarised): 26 s on 16 vCPUs (AMD EPYC).", "r²SCAN+U single point with independent-particle optics, 2 runs (16 atoms, 256 k-points, spin-polarised): 17 s (1 k-point for the optics, 32 empty bands) and 4.5 min (53 empty bands) on 16 vCPUs (AMD EPYC).", "Together these used 83 vCPU-minutes."]}}